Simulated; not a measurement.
{"formula": "SrCaAu2P2", "space_group": "P-3m1", "property": "optical response and colour of a metal", "method": {"name": "r²SCAN", "program": "dft", "known_error": "In our tests on 21 metals, its reflectance near 633 nm missed the measured one by 4 percentage points in the median, but by 19 to 28 in copper, TiN and AuAl₂, and in an earlier test by 38 in VN."}, "notes": ["The spectrum is that of independent particles, without local fields or spin–orbit coupling. The free electrons' damping isn't calculated, but taken as 0.1 eV. The transitions between bands are smeared by 0.1 eV, and their lifetimes, which would smooth peaks and dips, are left out.", "A reflectance is a flat surface's at normal incidence, and the colour is that of its mirror reflection in daylight. They and ε are means over polarisations. The film is free-standing and has that mean ε, and the sunlight is AM1.5G. The sphere is far smaller than the wavelength, and a value for a range is a mean over photon energy.", "r²SCAN puts the filled d bands of Au too high, so any transitions from them begin too low, in a true metal by some tenths of an eV."], "caution": "Some of these results are doubtful; see the notes after them.", "structure": {"cell": {"a": 4.303, "c": 8.201}, "sites": [["Sr", "1a", 0, 0, 0], ["Ca", "1b", 0, 0, 0.5], ["Au", "2d", "1/3", "2/3", 0.265], ["P", "2d", "1/3", "2/3", 0.7414]], "relaxed_in": "r²SCAN", "starting_structure": "a calculated one from the Open Quantum Materials Database"}, "values": {"unscreened_plasma_energy_of_free_electrons_eV": null, "polarisation_of_plasmon_and_onset": "none, as they are those of the mean ε", "lowest_plasmon_eV": null, "interband_onset_eV": null, "reflectance_percent": {"450 nm": 43, "550 nm": 45, "633 nm": 43, "650 nm": 43}, "permittivity_at_633_nm": {"ε1": 17, "ε2": 12}, "interband_ε2": {"0.5 eV": 11, "0.75 eV": 12, "1 eV": 7.2, "1.25 eV": 5.7, "1.5 eV": 5.0, "2 eV": 13, "3 eV": 13, "5 eV": 7.0}, "colour_CIELAB": {"L*": 73, "a*": -2, "b*": 1, "C*": 3}, "sunlight_absorbed_by_an_opaque_piece_percent": 61, "daylight_through_a_10_nm_film_percent": 27, "width_of_hyperbolic_range_eV": 0.0, "absorption_of_a_small_sphere_in_water_um2_per_um3": {"400 to 700 nm": 11, "700 to 1350 nm": 2.7}, "mean_interband_ε2_from_800_to_2500_nm": 8.2}, "ground_state": {"method": "r²SCAN", "program": "dft", "energy_above_hull_meV_per_atom": 0, "magnetic_order": "none"}, "notes_on_the_results": {"notes": ["In this method it is a semimetal, whose few free carriers depend on how the Fermi level is smeared. Their plasma energy comes out about 1.2 eV (1.4 across c and 0.4 along c), which is too rough to count as a value, and the plasmon gets none either.", "Up to 8 eV, the mean ε₂ of the transitions between bands has local peaks of 13 at 0.6 eV and 17 at 2.4 eV. It is already over 1 at 0.3 eV, the lowest energy that is looked at, so no onset is given.", "At 633 nm, depending on the polarisation, it reflects 43% across c and 45% along c, a contrast of 2 points.", "The absorption of a small sphere of it in water has no strong, clear peak between 0.5 and 5 eV, but rises to 48 μm² per μm³ by 5 eV. The sphere's plasmon needs ε₁ near −3.5 and a small ε₂.", "From 4.72 eV to 7.20 eV, ε₁ is negative for one polarisation and positive for another, and that is the widest of several such stretches. But to count as hyperbolic it has to be larger in size than ε₂ in both, and no such range is 0.05 eV wide. Within that stretch it comes nearest at 6.44 eV, where ε is −1.2 + 4.5i across c and 1.2 + 4.2i along c."]}, "run_times": {"this_property": ["r²SCAN single point with independent-particle optics (6 atoms, 576 k-points, 84 bands, k·p interpolation between the k-points): 68 s on 4 vCPUs (AMD EPYC)."]}}